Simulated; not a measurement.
{"material": "amorphous Hf₇₁Ti₁₄Al₉Zr₆ oxide", "nominal_atomic_percent": {"Al": 3.05, "Hf": 24.03, "O": 66.16, "Ti": 4.74, "Zr": 2.03}, "how_its_cells_were_made": "The learned potential PET-MAD-S 1.6 cooled 6 melts of about 100 atoms (starting temperature 4000 to 4400 K) at 88 to 98 K/ps, with its pressure corrected to DFT's, to 45% of their starting temperature, and then to 300 K in a few ps. VASP, in r²SCAN+rVV10 without spin, then relaxed each glass's atoms and volume at 0 K. Springs kept the hot anions from pairing. So fast a quench leaves more disorder than a real glass has, and the composition may really crystallise or unmix.", "cell": "Number 5 of 6. One cell's values scatter about the glass's.", "atoms_in_the_cell": {"Al": 4, "Hf": 24, "O": 66, "Ti": 4, "Zr": 2}, "structure": {"method": "A learned potential's quench, last relaxed in r²SCAN+rVV10 by our DFT code.", "cubic_cell_side_angstrom": 10.688, "positions_angstrom": {"Al": [[8.97, 9.56, 10.08], [0.26, 4.67, 9.63], [5.59, 3.13, 9.43], [6.8, 10.63, 4.82]], "Hf": [[1.83, 7.56, 2.94], [9.55, 9.26, 4.17], [7.14, 5.6, 7.51], [1.71, 5.63, 6.62], [9.52, 5.42, 4.02], [9.97, 6.78, 0.92], [7.08, 7.51, 3.29], [9.95, 3.52, 7.15], [3.35, 2.95, 4.52], [1.75, 7.89, 9.57], [6.59, 10.42, 1.57], [4.42, 5.95, 9.31], [8.78, 2.65, 0.18], [0.78, 1.05, 4.92], [3.05, 0.37, 1.93], [1.77, 8.84, 6.14], [8.7, 2.37, 3.27], [4.17, 0.53, 6.94], [6.56, 3.11, 5.57], [9.04, 0.46, 6.84], [5.76, 4.28, 1.86], [6.67, 0.42, 8.84], [9.49, 7.47, 8.25], [0.89, 0.31, 9.25]], "O": [[2.42, 2.24, 1.19], [9.63, 2.08, 5.58], [7.98, 1.17, 1.68], [8.46, 6.43, 2.25], [7.25, 9.62, 3.38], [10.63, 9.06, 9.36], [10.6, 10.07, 5.95], [2.09, 9.59, 8.33], [10.57, 1.38, 7.83], [3.72, 8.51, 6.59], [9.73, 0.5, 10.49], [5.98, 5.05, 5.93], [3.55, 6.52, 2.75], [1.76, 4.31, 10.6], [1.39, 10.54, 0.57], [10.07, 4.75, 0.62], [7.62, 3.64, 1.6], [4.87, 3.13, 0.43], [7.15, 2.19, 9.78], [1.59, 2.7, 5.45], [7.17, 1.23, 6.97], [0.88, 8.83, 4.17], [2.64, 6.46, 8.34], [5.76, 7.59, 4.98], [3.67, 1.25, 3.57], [9.77, 3.31, 9.27], [2.41, 0.15, 5.93], [6.01, 8.33, 1.67], [7.02, 1.58, 4.24], [9.15, 5.53, 8.06], [0.96, 4.34, 7.97], [10.28, 2.18, 1.53], [5.02, 5.83, 0.63], [7.75, 7.54, 7.28], [7.26, 10.0, 10.49], [5.4, 6.88, 7.86], [3.32, 4.77, 5.78], [1.2, 7.62, 0.93], [0.56, 7.5, 7.09], [5.33, 10.23, 5.61], [2.47, 4.1, 3.12], [6.3, 4.78, 9.13], [8.16, 9.85, 5.58], [8.48, 10.02, 8.39], [2.4, 7.05, 5.05], [3.22, 8.96, 2.19], [7.9, 3.71, 6.97], [2.36, 1.65, 9.19], [1.26, 0.61, 2.98], [10.55, 5.08, 5.74], [9.76, 9.2, 1.98], [0.34, 6.15, 2.8], [10.31, 3.68, 3.38], [5.95, 5.95, 3.05], [4.87, 0.38, 1.08], [3.94, 4.03, 8.98], [8.74, 7.76, 10.24], [0.23, 6.47, 9.62], [5.37, 9.81, 8.07], [4.69, 2.24, 6.02], [7.98, 4.07, 4.28], [3.67, 7.72, 10.35], [5.12, 3.79, 3.77], [5.0, 1.61, 8.6], [8.81, 7.39, 4.51], [9.68, 0.56, 3.61]], "Ti": [[10.55, 0.23, 1.66], [5.45, 8.42, 6.74], [3.0, 2.95, 10.25], [4.4, 7.53, 1.37]], "Zr": [[4.52, 5.95, 4.62], [1.05, 3.75, 1.87]]}}, "density": {"method": "The volume that VASP's r²SCAN+rVV10 gave after the learned potential's quench.", "known_error": "It was 4% from the measured density (root mean square) in 45 oxide glasses and dense films.", "g_per_cm3": 7.92}, "thermal_conductivity": {"method": "Calculated by the harmonic theory of Allen and Feldman, in r²SCAN+rVV10 without spin, by our plane-wave PAW DFT code. That relaxed the cell's atoms again at its volume, to 0.003 eV/Å, and found its force constants by perturbation theory, at 500 eV and Γ. They were interpolated to 4×4×4 wavevectors, with the long-ranged forces of the Born charges. A mode's diffusivity sums its couplings to the others by the heat flux, and we gave that sum's delta function a Gaussian's standard deviation of 1.2 meV, which is four spacings of the lower half of the modes. The modes have Bose–Einstein statistics, and the structure is frozen at every temperature. Anharmonicity, the long free paths of sound waves, any electrons' heat and a film's interfaces are left out.", "known_error": "It usually reads low, and it failed its check on films. For about 55 bulk oxide glasses at room temperature, it gave a median 0.8 of the measured value, and 0.65 to 1.1 for eight in ten. About a quarter of those were measured as diffusivities, which we multiplied by our own heat capacities. For 19 oxide and nitride films the median was 0.8 too, but that range was 0.5 to 1.6, and it predicted the changes between one laboratory's films no better than assuming none. In–Zn and In–Ga–Zn oxides read 0.45 to 0.75, and no oxide of Hf or Zr could be checked. Other temperatures are nearly unchecked, and the cold values can be much lower still, as Si₃N₄'s was at 100 K.", "at_300_k_w_per_m_k": 0.82, "along_x_y_and_z_at_300_k_w_per_m_k": [0.812, 0.817, 0.832], "by_temperature_w_per_m_k": {"100 K": 0.392, "150 K": 0.543, "200 K": 0.663, "250 K": 0.754, "300 K": 0.82, "400 K": 0.906, "500 K": 0.954, "600 K": 0.983}}, "dielectric_response": {"method": "Perturbation theory in r²SCAN+rVV10 by our DFT code, on a shifted 2×2×2 mesh, with the ions' part from the harmonic modes at Γ. One soft mode can dominate that part in a cell.", "known_error": "These weren't themselves checked against measurements. In 356 oxide cells both constants were a median 2% above those of a method in VASP, whose static constant erred by about 25% against measured oxides. That one was 1.6 to 1.8 times too high for five of nine films with much La or Zr, and only 0.4 to 0.6 of the four highest measured constants, those of Nb₂O₅, SrTa₂O₆, LaLuO₃ and a bismuth borate.", "electronic_dielectric_constant": 4.32, "static_dielectric_constant": 18.2, "mean_born_charges_e": {"Al": 3.05, "Hf": 4.97, "O": -2.43, "Ti": 4.76, "Zr": 4.98}}, "run_times": ["r²SCAN+rVV10 relaxation, perturbation theory with a field and Allen–Feldman sums in our DFT code (100 atoms): 790 s on 16 vCPUs (AMD EPYC)."]}